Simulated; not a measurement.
{"formula": "Zr8Te2S", "space_group": "C2/m", "property": "orbital make-up of the electronic states", "method": {"name": "r²SCAN, with Löwdin's projections of the states", "program": "our DFT code", "known_error": "In our tests on 61 crystals, our DFT code and VASP agreed within 0.05 eV on a centre and 1 point on a share nine times in ten, but another choice of orbitals often changes a share by 10 to 60% of itself, and typically moves a centre by 0.1 eV, or by 0.3 for an early metal's d and 0.7 for a metal's p."}, "notes": ["Our DFT code projects the states on free atoms' orbitals, made orthogonal by Löwdin's method, and our own script averages over energy, so counts and shares are approximate.", "A shell's centre is the mean energy of the middle 80% of its filled states, over all its element's atoms, and its marks are the means around their 10% and 90% points. Its count includes its share of the bonds, so a formally empty shell has one too.", "Energies are from the Fermi level, and states are counted down to −17 eV. A shell may have gaps between its marks, so its centre is a mean and needn't be a level. Weight in a distant band can pull a mark far out, and the centre too.", "Densities of states are of both spins, and are converged to about 5%, except beside narrow peaks and in dips. Those at the Fermi level are averaged over about 0.1 eV, so beside a steep edge they take in its tail.", "The rest of the states lies in shells that aren't named, such as most elements' outer s, or in no orbital, as between the atoms. Most metals' empty p shells aren't projected on, so their neighbours' counts and shares take in part of that weight.", "These states are calculated without spin–orbit coupling, which would split Te 5p."], "structure": {"cell": {"a": 16.53, "b": 3.8, "c": 7.812, "beta": 95.05}, "sites": [["Zr", "4i", 0.0872, 0, 0.5161], ["Zr", "4i", 0.158, 0, 0.0356], ["Zr", "4i", 0.297, 0, 0.6478], ["Zr", "4i", 0.4883, 0, 0.7771], ["Te", "4i", 0.3238, 0, 0.2488], ["S", "2a", 0, 0, 0]], "relaxed_in": "r²SCAN", "starting_structure": "a calculated one from the Alexandria database"}, "values": {"filled_shells": {"Zr 4d": {"electrons_per_atom": 3.2, "centre_eV": -1.75, "lower_mark_eV": -5.5, "upper_mark_eV": -0.4}, "Te 5s": {"electrons_per_atom": 1.6, "centre_eV": -13.18, "lower_mark_eV": -13.5, "upper_mark_eV": -11.4}, "Te 5p": {"electrons_per_atom": 4.2, "centre_eV": -5.13, "lower_mark_eV": -6.3, "upper_mark_eV": -3.1}, "S 3p": {"electrons_per_atom": 4.4, "centre_eV": -5.9, "lower_mark_eV": -6.6, "upper_mark_eV": -4.4}}, "states_at_the_fermi_level_per_eV_per_atom": 0.62, "mean_states_per_eV_per_atom_in_ranges_from_the_fermi_level": {"−1.5 to 0 eV": 0.91, "−0.3 to 0 eV": 0.54, "0 to 0.3 eV": 0.68, "0 to 1.5 eV": 0.78}, "shares_at_the_fermi_level_percent": {"Zr 4d": 88, "Te 5p": 2, "S 3p": 1, "the rest": 9}, "states_at_the_fermi_level_per_eV_per_atom_of_its_element": {"Zr 4d": 0.76, "Te 5s": 0.01, "Te 5p": 0.068, "S 3p": 0.053}}, "ground_state": {"method": "r²SCAN", "program": "our DFT code", "energy_above_hull_meV_per_atom": 40, "magnetic_order": "none"}, "notes_on_the_results": {"notes": ["Within 1.5 eV of the Fermi level the density of states, per eV and atom and averaged over about 0.1 eV, is highest (1.18) at −0.90 eV. It stays above half of that from −2.38 to −0.23 eV, which reaches beyond those 1.5 eV. Within 1.5 eV of the Fermi level it is lowest (0.51) at −0.15 eV."]}, "run_times": {"this_property": ["Our DFT code, r²SCAN single point with density of states (11 atoms, 500 k-points, 2,916-point k-mesh for the density of states): 64 s on 16 vCPUs (AMD EPYC)."]}}